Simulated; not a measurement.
{"formula": "Li2PtH2", "space_group": "Immm", "property": "Seebeck coefficient against doping and temperature", "of": {"carriers": "holes"}, "method": {"name": "Boltzmann equation at a constant relaxation time, on HSE06's bands with spin–orbit coupling, as our own script fitted them to its levels and r²SCAN's", "program": "The DFT code and BoltzTraP2 26.3.1", "known_error": "In our tests on five undoped semimetals at 300 K, it had the wrong sign in two, and missed the measured coefficients by 8 to 79 μV/K, while it gave another, Fe₂VAl, a false gap of about 1 eV. In later tests with the DFT code on ScAs and WSi₂, whose bands overlap by over 1 eV, it had the right signs, and missed their small coefficients by up to 7 μV/K. Our only test on a doped crystal whose bands overlap by over 0.1 eV in r²SCAN was Cu₃SbSe₄, which is really a semiconductor, and there it missed measured coefficients by up to 370 μV/K."}, "notes": ["Each mass is that of one parabolic band with as many holes and the same conductivity or Seebeck coefficient. Those are of the holes alone, and count the undoped crystal's own among them.", "While one sign of carrier conducts, the coefficient depends on how the relaxation time changes with energy, and not on its length. The second set of values has scattering in proportion to the density of states, which in doped crystals missed measurements by more, nearly always falling short, and sometimes had the wrong sign. Among undoped semimetals it had the measured sign in CoSi, NbP, NbAs, TaAs and ScAs, but on r²SCAN's bands not in Fe₂VAl.", "Doping only moves the Fermi level in the static crystal's bands, which is crude at 10²¹ per cm³. Phonon drag and polarons are left out, and whether the crystal can be so doped or so heated isn't calculated."], "caution": "Some of these results are doubtful; see the notes after them.", "structure": {"cell": {"a": 3.02, "b": 3.241, "c": 10.052}, "sites": [["Li", "4i", 0, 0, 0.3619], ["Pt", "2a", 0, 0, 0], ["H", "4i", 0, 0, 0.1641]], "relaxed_in": "r²SCAN", "starting_structure": "a calculated one from the Materials Project"}, "values": {"net_doping_per_cm3": [1e+18, 1e+19, 1e+20, 1e+21], "seebeck_coefficient_microvolt_per_K": {"300 K": [5, 5, 5, 2], "600 K": [11, 11, 11, 6], "900 K": [15, 15, 14, 9]}, "seebeck_coefficient_with_scattering_by_density_of_states_microvolt_per_K": {"300 K": [11, 10, 10, 3], "600 K": [18, 18, 17, 7], "900 K": [22, 22, 21, 9]}, "seebeck_coefficient_by_axis_microvolt_per_K": {"a": {"300 K": [15, 15, 13, 6], "600 K": [30, 30, 28, 15], "900 K": [41, 41, 39, 24]}, "b": {"300 K": [-5, -5, -5, -3], "600 K": [-9, -9, -9, -8], "900 K": [-14, -13, -13, -12]}, "c": {"300 K": [-6, -6, -6, -7], "600 K": [-8, -8, -9, -13], "900 K": [-9, -9, -10, -17]}}, "conductivity_over_relaxation_time_1e18_per_ohm_m_s": {"300 K": [370, 370, 380, 400], "600 K": [370, 370, 370, 400], "900 K": [370, 370, 370, 400]}, "conductivity_over_relaxation_time_by_axis_1e18_per_ohm_m_s": {"a": {"300 K": [590, 590, 610, 730], "600 K": [580, 580, 600, 730], "900 K": [570, 570, 590, 710]}, "b": {"300 K": [500, 500, 500, 460], "600 K": [500, 500, 500, 460], "900 K": [510, 500, 500, 460]}, "c": {"300 K": [23, 23, 23, 20], "600 K": [23, 23, 23, 20], "900 K": [22, 22, 22, 20]}}, "undoped_seebeck_coefficient_microvolt_per_K": {"300 K": 5, "600 K": 11, "900 K": 15}, "undoped_seebeck_coefficient_with_scattering_by_density_of_states_microvolt_per_K": {"300 K": 11, "600 K": 18, "900 K": 22}, "undoped_seebeck_coefficient_by_axis_microvolt_per_K": {"a": {"300 K": 15, "600 K": 30, "900 K": 41}, "b": {"300 K": -5, "600 K": -9, "900 K": -14}, "c": {"300 K": -6, "600 K": -8, "900 K": -9}}, "undoped_conductivity_over_relaxation_time_1e18_per_ohm_m_s": {"300 K": 370, "600 K": 370, "900 K": 370}, "undoped_conductivity_over_relaxation_time_by_axis_1e18_per_ohm_m_s": {"a": {"300 K": 590, "600 K": 580, "900 K": 570}, "b": {"300 K": 500, "600 K": 500, "900 K": 510}, "c": {"300 K": 23, "600 K": 23, "900 K": 22}}, "undoped_carriers_of_each_sign_per_cm3": {"300 K": 1.2e+21, "600 K": 1.2e+21, "900 K": 1.3e+21}, "fermi_level_below_the_valence_band_top_eV": {"300 K": [0.37, 0.38, 0.39, 0.53], "600 K": [0.38, 0.38, 0.39, 0.53], "900 K": [0.38, 0.38, 0.39, 0.53]}, "conductivity_mass_in_electron_masses": {"300 K": [0.17, 0.17, 0.18, 0.21], "600 K": [0.18, 0.18, 0.18, 0.21], "900 K": [0.18, 0.18, 0.18, 0.21]}, "seebeck_mass_in_electron_masses": {"300 K": [0.61, 0.6, 0.55, 0.37], "600 K": [0.63, 0.63, 0.61, 0.44], "900 K": [0.64, 0.64, 0.62, 0.49]}, "highest_power_factor_over_relaxation_time_1e10_W_per_m_K2_s": {"300 K": 1.1, "600 K": 4.9, "900 K": 8.0}, "doping_at_that_power_factor_per_cm3": {"300 K": 1e+17, "600 K": 1e+17, "900 K": 1e+17}, "seebeck_coefficient_at_that_power_factor_microvolt_per_K": {"300 K": 5, "600 K": 11, "900 K": 15}, "overlap_of_these_bands_eV": 1.1}, "ground_state": {"method": "r²SCAN", "program": "dft", "energy_above_hull_meV_per_atom": 0, "magnetic_order": "none"}, "notes_on_the_results": {"notes": ["The bands are r²SCAN's, corrected by a fit to HSE06's own levels at 80 k-points. Near the edges the fit misses a point that is left out of it by about 7 meV, on average.", "The bands have an overlap of 1.10 eV, against an overlap of 0.94 eV in r²SCAN with spin–orbit coupling. A narrow gap or an overlap can change much with the method, and these results with it.", "Within 0.3 eV of their top, the valence bands have maxima at a point near k = (0.5, 0.37, 0.49) (4 valleys). Here k is in the reciprocal axes of the conventional cell. Valleys with a barrier of under 15 meV between them count as one.", "BoltzTraP2 interpolated the bands from 658 k-points that symmetry leaves distinct, and misses further points in and around the overlap by about 8 meV.", "If the real crystal has a gap, even HSE06 may leave it too narrow or closed, since the structure was relaxed without one, which can move the bonds that set it.", "The undoped crystal's own electrons and holes change the coefficient by 10 μV/K or more up to 10²¹ per cm³ at 300 K, up to 10²¹ at 600 K and up to 10²¹ at 900 K, and the second set's often at heavier doping and lower temperature too. Those values hang on the overlap, and on giving electrons and holes the same relaxation time.", "The undoped values hang on the overlap, and the coefficient above all on the assumption that electrons and holes have the same relaxation time.", "The values without an axis are for grains of all orientations side by side. It can conduct under 5% as well along c as it does at best, so the coefficient there is of little use, and a few carriers of the other sign can set it.", "The highest power factor is sought among the dopings of 10¹⁷ to 10²¹ per cm³ that give the coefficient the carriers' own sign, and leave the Fermi level within 0.5 eV of the overlap. At 300, 600 and 900 K it is still rising at one of those limits. At 300, 600 and 900 K its coefficient is under 100 μV/K in size, so the carriers' own conduction of heat would leave a poor thermoelectric."]}, "run_times": {"this_property": ["r²SCAN+SOC single point with band energies, 6 runs (5 atoms, 1,125 k-points): from 4 s (bands at 26 k-points) to 11 s (bands at 264 k-points) on 16 vCPUs (AMD EPYC), summing to 43 s.", "Gaussian-process model of a hybrid's correction to the bands, 3 runs: 1 to 2 s each on 4 vCPUs (AMD EPYC), summing to 5 s.", "HSE06+SOC single point with band energies, 2 runs (5 atoms, 147 k-points, light settings): 13 s (bands at 28 k-points) and 17 s (bands at 20 k-points) on 16 vCPUs (AMD EPYC).", "BoltzTraP2, band interpolation and Boltzmann transport (5 atoms, 4 bands, 658 irreducible k-points): 11 s on 4 vCPUs (AMD EPYC).", "BoltzTraP2, band interpolation and search for valleys (5 atoms, 4 bands, 658 irreducible k-points): 9 s on 4 vCPUs (AMD EPYC).", "Together these used 21 vCPU-minutes."]}}